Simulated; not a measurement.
{"formula": "K4Zn2SnGe", "space_group": "Amm2", "property": "elastic stiffness", "method": {"name": "r²SCAN, from the stresses under strains of about 1% with the atoms relaxed, at 0 K", "program": "dft", "known_error": "In our tests of r²SCAN on semiconductors and insulators without moments, the bulk modulus was typically 6% from the measured one (167 crystals), and the shear modulus 4%, mostly too high (57). The strained cells have tetrahedra with Blöchl's correction."}, "notes": ["The constants are the independent ones, in Voigt's notation, with x along a and y in the plane of a and b.", "The first three moduli are a polycrystal's, as Hill's means of Reuss's and Voigt's bounds, and they give the sound speeds and the Debye temperature. The hydrostatic bulk modulus is a single crystal's, in the limit of zero pressure. The minimum conductivity is Cahill's estimate of what vibrations alone would carry in the same solid fully disordered, at high temperature, and isn't the crystal's.", "An elastically stable crystal can still have unstable vibrations.", "The values leave out spin–orbit coupling."], "caution": "Some of these results are doubtful; see the notes after them.", "values": {"bulk_modulus_GPa": 17.1, "shear_modulus_GPa": 8.8, "young_modulus_GPa": 22.6, "poisson_ratio": 0.28, "elastically_stable": true, "elastic_constants_GPa": {"C11": 27.2, "C12": 5.4, "C13": 17.9, "C22": 36.0, "C23": 6.5, "C33": 32.2, "C44": 3.9, "C55": 19.4, "C66": 6.8}, "density_g_per_cm3": 2.98, "hydrostatic_bulk_modulus_GPa": 17.0, "bulk_modulus_bounds_GPa": [17.0, 17.2], "shear_modulus_bounds_GPa": [7.3, 10.4], "universal_anisotropy_index": 2.2, "bulk_over_shear_modulus": 1.94, "young_moduli_along_x_y_z_GPa": [17.2, 34.5, 20.2], "linear_compressibilities_along_x_y_z_per_TPa": [23.5, 21.8, 13.6], "longitudinal_sound_speed_km_per_s": 3.11, "transverse_sound_speed_km_per_s": 1.72, "mean_sound_speed_km_per_s": 1.92, "debye_temperature_K": 177, "minimum_lattice_thermal_conductivity_W_per_m_K": 0.35}, "structure": {"cell": {"a": 6.26, "b": 10.671, "c": 7.973}, "sites": [["K", "4d", 0, 0.1641, 0], ["K", "4e", 0.5, 0.173, 0.2935], ["Zn", "4c", 0.2693, 0, 0.6645], ["Sn", "2a", 0, 0, 0.418], ["Ge", "2b", 0.5, 0, 0.9038]], "relaxed_in": "r²SCAN", "starting_structure": "a calculated one from the Open Quantum Materials Database"}, "ground_state": {"method": "r²SCAN", "program": "dft", "energy_above_hull_meV_per_atom": 0, "magnetic_order": "none"}, "notes_on_the_results": {"notes": ["The crystal is so anisotropic that its polycrystal's shear modulus, and what follows from that, is only a rough guide.", "The remaining notes are on the crystal's structure and ground state.", "In r²SCAN, a gap as narrow as this crystal's is often half the real one, or less."]}, "run_times": {"this_property": ["r²SCAN relaxation in a fixed cell for the elastic constants, 6 runs (8 atoms, 1,100 k-points): from 54 s (3 steps) to 96 s (4 steps) on 16 vCPUs (Intel Xeon), summing to 6.3 min."]}}